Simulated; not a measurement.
{"formula": "Ba3Ir4Sn4", "space_group": "I-43m", "property": "electron–phonon coupling and superconductivity", "method": {"name": "Harmonic phonons and their coupling to the electrons by linear response in r²SCAN, without spin–orbit coupling, and then the isotropic Eliashberg equations, with an assumed μ* of 0.13, the conventional value (arXiv:cond-mat/9604124), which we take at the phonons' root mean square energy", "program": "dft", "known_error": "In our tests on 39 superconductors it gave 0.3 to 5.5 times the measured transition temperature, and typically 1.3 times, on 20 its λ was typically 1.5 times the value inferred from experiment, and a few metals that hardly superconduct, or don't, got transitions of up to 12 K."}, "notes": ["The mesh of phonons stands for a supercell 14 Å wide. The electrons' smearing of 0.4 eV, with which the phonons were calculated, can hide a weak charge-density wave. For the sums over the Fermi surface, the phonons and their coupling were interpolated onto a much denser mesh.", "Spin–orbit coupling is left out, which may matter with Ir.", "Our own script gets the gap at 0 K, which is Δ and not 2Δ, from the isotropic transition by Mitrović's fit, the coherence length from that gap, and the penetration depth from λ and the plasma energy, as means over directions for a crystal without defects."], "caution": "Some of these results are doubtful; see the notes after them.", "structure": {"cell": {"a": 8.247}, "sites": [["Ba", "6b", 0, 0.5, 0.5], ["Ir", "8c", 0.1222, 0.1222, 0.1222], ["Sn", "8c", 0.3069, 0.3069, 0.3069]], "relaxed_in": "r²SCAN", "starting_structure": "a calculated one, made by putting other elements into a structure from the Materials Project or the Crystallography Open Database and relaxing it with the learned potential PET-OMat"}, "values": {"electron_phonon_coupling_lambda": 0.47, "lambda_by_the_element_that_moves": {"Ba": 0.16, "Ir": 0.17, "Sn": 0.14}, "three_lowest_branches_share_of_lambda_percent": 16, "most_strongly_coupled_share_of_the_zone_that_gives_half_of_lambda_percent": 46, "superconducting_temperature_K": 0.55, "superconducting_temperature_at_other_mu_star_K": {"0.10": 1.0, "0.16": 0.25}, "superconducting_temperature_anisotropic_K": 0.61, "superconducting_temperature_by_mcmillans_formula_K": 0.64, "superconducting_temperature_by_allen_and_dynes_formula_K": 0.65, "superconducting_gap_meV": 0.084, "london_penetration_depth_nm": 94, "coherence_length_nm": 530, "sommerfeld_coefficient_with_phonon_enhancement_mJ_per_K2_per_mol_of_formula_units": 25, "states_of_both_spins_at_fermi_level_per_eV_per_atom": 0.65, "plasma_energy_eV": 2.5, "root_mean_square_fermi_speed_1e6_m_per_s": 0.31, "coupling_weighted_logarithmic_mean_phonon_energy_meV": 11, "coupling_weighted_root_mean_square_phonon_energy_meV": 13, "lambda_times_mean_square_phonon_energy_meV2": 78, "phonon_energy_below_which_half_of_lambda_lies_meV": 11, "highest_phonon_energy_meV": 26}, "ground_state": {"method": "r²SCAN", "program": "dft", "energy_above_hull_meV_per_atom": 0, "magnetic_order": "none"}, "notes_on_the_results": {"notes": ["The anisotropic transition temperature is from equations that let the gap vary over the Fermi surface, and follow the density of states away from the Fermi level. At a quarter of that temperature, the middle 90% of the states at the Fermi level have gaps of 0.074 to 0.099 meV, a spread of 27% of their mean. With a transition under 1 K, that spread is unsure, and isn't among the values.", "With an eighth of the points on the mesh for the Fermi surface, λ comes out 2% higher, and the transition within 0.1 K. The full mesh's density of states is within 3% of the converged one. The phonons' own mesh wasn't refined."]}, "run_times": {"this_property": ["r²SCAN single point, 2 runs (11 atoms): 10 s (32 k-points) and 18 s (7×7×7 k-mesh) on 4 vCPUs (Intel Xeon).", "r²SCAN relaxation (11 atoms, 6×6×6 k-mesh, 2 steps): 8 s on 16 vCPUs (Intel Xeon).", "r²SCAN DFPT electron–phonon coupling with its ground state, Boltzmann resistivity and Eliashberg equations (11 atoms, 4×4×4 k-mesh, 2×2×2 q-mesh, 12×12×12 fine k- and q-mesh): 18 min on 16 vCPUs (Intel Xeon).", "Together these used 4.9 vCPU-hours."]}}